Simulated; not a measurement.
{"formula": "Y6MgSi2S14", "space_group": "P3", "property": "effective masses", "method": {"name": "r²SCAN without spin–orbit coupling or phonons, as the bare bands' conductivity masses, averaged over each edge's carriers at 300 K", "program": "The DFT code and BoltzTraP2 26.3.1", "known_error": "In our tests against HSE06 with spin–orbit coupling, r²SCAN's mean masses were 8% off for the electrons of 12 semiconductors and 13% off for the holes of nine, which were mostly too light."}, "notes": ["A carrier's mass is the harmonic mean over directions.", "The distance to the next band is the least at one k-point, among the states within 0.1 eV of the edge.", "The remaining notes are on the crystal's structure and ground state.", "The gap in r²SCAN is typically 20 to 30% too narrow, by our tests."], "structure": {"cell": {"a": 9.882, "c": 5.663}, "sites": [["Y", "3d", 0.1291, 0.3574, 0], ["Y", "3d", 0.3589, 0.2297, 0.5063], ["Mg", "1a", 0, 0, 0.282], ["Si", "1b", "1/3", "2/3", 0.4109], ["Si", "1c", "2/3", "1/3", 0.9195], ["S", "1b", "1/3", "2/3", 0.7812], ["S", "1c", "2/3", "1/3", 0.2891], ["S", "3d", 0.0905, 0.2504, 0.5258], ["S", "3d", 0.107, 0.5846, 0.2632], ["S", "3d", 0.2502, 0.1575, 0.0425], ["S", "3d", 0.5222, 0.1073, 0.77]], "relaxed_in": "r²SCAN", "starting_structure": "a calculated one from the Materials Project"}, "values": {"electron_mass_mₑ": 0.92, "electron_masses_by_direction_mₑ": {"in the ab plane": 1.1, "along c": 0.67}, "electron_density_of_states_mass_mₑ": 1.4, "effective_density_of_conduction_states_at_300_K_per_cm3": 4.1e+19, "conduction_bottom_at": "K", "distance_to_the_next_conduction_band_eV": 0.42, "hole_mass_mₑ": 2.4, "hole_masses_by_direction_mₑ": {"in the ab plane": 3.1, "along c": 1.7}, "hole_density_of_states_mass_mₑ": 4.1, "effective_density_of_valence_states_at_300_K_per_cm3": 2e+20, "valence_top_at": "Γ", "distance_to_the_next_valence_band_eV": 0.0}, "ground_state": {"method": "r²SCAN", "program": "dft", "energy_above_hull_meV_per_atom": 0, "magnetic_order": "none"}, "run_times": {"this_property": ["r²SCAN single point with band energies, 5 runs (23 atoms, 24 k-points): from 14 s (bands at 30 k-points) to 66 s (bands at 320 k-points) on 16 vCPUs (AMD EPYC), summing to 3.7 min.", "BoltzTraP2, band interpolation and Boltzmann transport (23 atoms, 8 bands, 428 irreducible k-points): 4 s on 4 vCPUs (Intel Xeon).", "Together these used 60 vCPU-minutes."]}}